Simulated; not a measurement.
{"formula": "Mn3AsN", "space_group": "I4/mcm", "property": "orbital make-up of the electronic states", "method": {"name": "r²SCAN, with Löwdin's projections of the states", "program": "our DFT code", "known_error": "In our tests on 61 crystals, our DFT code and VASP agreed within 0.05 eV on a centre and 1 point on a share nine times in ten, but another choice of orbitals often changes a share by 10 to 60% of itself, and typically moves a centre by 0.1 eV, or by 0.3 for an early metal's d and 0.7 for a metal's p."}, "notes": ["Our DFT code projects the states on free atoms' orbitals, made orthogonal by Löwdin's method, and our own script averages over energy, so counts and shares are approximate.", "A shell's centre is the mean energy of the middle 80% of its filled states, over all its element's atoms, and its marks are the means around their 10% and 90% points. Its count includes its share of the bonds, so a formally empty shell has one too.", "What a shell has below the lowest energy that is counted, as in the 2s bands of N, O and F, is left out, so its count can be short.", "Energies are from the Fermi level, and states are counted down to −12 eV, or −17 for As 4s. A shell may have gaps between its marks, so its centre is a mean and needn't be a level. Weight in a distant band can pull a mark far out, and the centre too.", "Densities of states are of both spins, and are converged to about 5%, except beside narrow peaks and in dips. Those at the Fermi level are averaged over about 0.1 eV, so beside a steep edge they take in its tail.", "The rest of the states lies in shells that aren't named, such as most elements' outer s, or in no orbital, as between the atoms. Most metals' empty p shells aren't projected on, so their neighbours' counts and shares take in part of that weight.", "The remaining notes are on the crystal's structure and ground state.", "r²SCAN can give a metal moments that are too large, or that the real one lacks, and can choose the wrong order.", "r²SCAN's large moments on Mn made several metals' volumes over 5% too large in our tests."], "caution": "The crystal's structure or ground state is in some doubt; see the notes after the results.", "structure": {"cell": {"a": 5.739, "c": 8.324}, "sites": [["Mn", "4a", 0, 0, 0.25], ["Mn", "8h", 0.191, 0.691, 0], ["As", "4b", 0, 0.5, 0.25], ["N", "4c", 0, 0, 0]], "relaxed_in": "r²SCAN", "starting_structure": "a calculated one from the Alexandria database"}, "values": {"filled_shells": {"Mn 3d": {"electrons_per_atom": 5.4, "centre_eV": -3.56, "lower_mark_eV": -5.8, "upper_mark_eV": -1.5}, "As 4s": {"electrons_per_atom": 1.7, "centre_eV": -11.98, "lower_mark_eV": -12.5, "upper_mark_eV": -7.1}, "As 4p": {"electrons_per_atom": 4.3, "centre_eV": -4.01, "lower_mark_eV": -6.6, "upper_mark_eV": -1.2}, "N 2p": {"electrons_per_atom": 4.5, "centre_eV": -5.4, "lower_mark_eV": -7.2, "upper_mark_eV": -1.9}}, "states_at_the_fermi_level_per_eV_per_atom": 0.092, "mean_states_per_eV_per_atom_in_ranges_from_the_fermi_level": {"−1.5 to 0 eV": 0.35, "−0.3 to 0 eV": 0.11, "0 to 0.3 eV": 0.22, "0 to 1.5 eV": 0.64}, "shares_at_the_fermi_level_percent": {"Mn 3d": 67, "As 4p": 11, "N 2p": 6, "As 4s": 1, "the rest": 15}, "states_at_the_fermi_level_per_eV_per_atom_of_its_element": {"Mn 3d": 0.1, "As 4s": 0.004, "As 4p": 0.05, "N 2p": 0.028}}, "ground_state": {"method": "r²SCAN", "program": "our DFT code", "energy_above_hull_meV_per_atom": 29, "magnetic_order": "antiferromagnetic"}, "notes_on_the_results": {"notes": ["Within 1.5 eV of the Fermi level the density of states, per eV and atom and averaged over about 0.1 eV, is highest (1.09) at +1.25 eV. Within 1.5 eV of the Fermi level it is lowest (0.087) at −0.05 eV.", "The remaining notes are on the crystal's structure and ground state.", "In its magnetic order, a distortion strains the crystal by up to 1.4% and shifts atoms by up to 0.06 Å, which is averaged out in the structure that is given.", "The ground state's bands, in r²SCAN, touch or overlap only slightly, and that functional can close a real gap."]}, "run_times": {"this_property": ["Our DFT code, r²SCAN single point with density of states (20 atoms, 180 k-points, 1,152-point k-mesh for the density of states, spin-polarised): 2.9 min on 16 vCPUs (AMD EPYC)."]}}